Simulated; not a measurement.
{"formula": "CaIrSn5", "space_group": "P4/mmm", "property": "relaxed structure and formation energy", "method": {"name": "r²SCAN", "program": "dft", "known_error": "On alloys and other crystals with few anions or none in our tests, it missed measured formation enthalpies by 0.05 eV per atom and volumes by 1.5% on average. Its competing phases and elements may have used any of our builds. Put on one zero, their energies agreed within 0.13 meV per atom in nine of ten, but about one magnetic run in fifty ended in another state."}, "notes": ["A learned potential took the relaxation's first steps, and DFT finished it. No distortion of lower symmetry was looked for, except any that an order of spins or orbitals brings, so the crystal may be unstable against one.", "The values with spin–orbit coupling rest on a further run, with no atom moved. All the others leave it out.", "The hull is built from a list of measured and predicted phases of these elements, in the same method. Most of those were relaxed by a learned potential and then loosely by DFT, which in a few left the potential's cell as it was.", "In our tests the cohesive energies of 22 transition metals missed by 0.4 eV per atom on average, and a compound carries its elements' errors in proportion.", "The states at the Fermi level are averaged over about 0.1 eV.", "A label such as Sn1 counts that element's sites, in the structure's order.", "The formation energy is relative to fcc Ca, fcc Ir and grey Sn.", "Our list of phases has no other structure of this formula, so none was compared.", "r²SCAN puts grey tin, the reference for Sn, about 0.1 eV per atom too far below white tin, the metal (against the real difference in Mehl et al., arXiv:2010.07168). So a metal's formation energy can be about 0.1 eV too high for each Sn atom, as our fit to measured intermetallics also finds, with a wide scatter. That changes its energy above the hull only where elemental Sn is a competing phase."], "values": {"formation_energy_eV_per_atom": -0.265, "energy_above_hull_meV_per_atom": 107, "cohesive_energy_eV_per_atom": 3.91, "band_gap_eV": 0.0, "states_at_fermi_level_per_eV_per_atom": 0.32, "unenhanced_sommerfeld_coefficient_mJ_per_K2_per_mol_of_atoms": 0.75, "density_g_per_cm3": 8.04, "volume_Å3_per_atom": 24.36, "magnetic_order": "none", "formation_energy_with_spin_orbit_eV_per_atom": -0.256, "band_gap_with_spin_orbit_eV": 0.0, "states_at_fermi_level_with_spin_orbit_per_eV_per_atom": 0.33, "dimensions_of_bonding": 3, "is_polar": false, "nearest_neighbours_Å": {"Ir–Sn": 2.79, "Ca–Sn": 3.3}, "neighbours": {"Ca": "12 Sn (4 at 3.30 and 8 at 3.34 Å) [cuboctahedron]", "Ir": "8 Sn at 2.79 Å [cube]", "Sn1": "4 Ca at 3.30 Å and 8 Sn at 3.34 Å [cuboctahedron]", "Sn2": "2 Ir at 2.79 Å, 7 Sn (1 at 3.06, 4 at 3.30 and 2 at 3.34 Å) and 2 Ca at 3.34 Å"}, "shortest_distances_of_other_pairs_Å": {"Ca–Ir": 3.91}, "lowest_mixture_of_other_formulas": [{"formula": "Ca3Ir4Sn13", "space_group": "Pm-3n", "share_of_atoms": 0.714, "formation_energy_eV_per_atom": -0.439, "structure_is_from": "the Materials Project"}, {"formula": "Sn", "share_of_atoms": 0.179}, {"formula": "CaSn2", "space_group": "R-3m", "share_of_atoms": 0.107, "formation_energy_eV_per_atom": -0.548, "structure_is_by_analogy": true}], "energy_above_that_mixture_meV_per_atom": 107}, "structure": {"cell": {"a": 4.669, "c": 7.821}, "sites": [["Ca", "1a", 0, 0, 0], ["Ir", "1b", 0, 0, 0.5], ["Sn", "1c", 0.5, 0.5, 0], ["Sn", "4i", 0, 0.5, 0.3045]], "relaxed_in": "r²SCAN", "before_relaxation": {"source": "a calculated one from the Alexandria database", "space_group": "P4/mmm", "cell": {"a": 4.712, "c": 7.852}, "sites": [["Ca", "1a", 0, 0, 0], ["Ir", "1b", 0, 0, 0.5], ["Sn", "1c", 0.5, 0.5, 0], ["Sn", "4i", 0, 0.5, 0.3035]]}}, "notes_on_the_results": {"notes": ["No lower state came from starting with parallel or opposed spins."]}, "run_times": {"relaxation_and_ground_state": ["The learned potential PET-MAD, first guess at the structure, which DFT may not use (7 atoms): 17 s on 4 vCPUs (AMD EPYC).", "r²SCAN single point, 10 runs: from 5 s (7 atoms, 75 k-points, spin-polarised) to 24 s (14 atoms, 128 k-points, spin-polarised, light settings) on 4 vCPUs, summing to 2.1 min.", "r²SCAN relaxation (7 atoms, 216 k-points, 5 steps): 12 s on 4 vCPUs (AMD EPYC).", "r²SCAN single point with band energies (7 atoms, 294 k-points, bands at 144 k-points): 13 s on 4 vCPUs (Intel Xeon).", "r²SCAN single point with density of states (7 atoms, 108 k-points, 864-point k-mesh for the density of states): 10 s on 4 vCPUs (Intel Xeon).", "r²SCAN+SOC single point with density of states (7 atoms, 108 k-points, 864-point k-mesh for the density of states): 17 s on 16 vCPUs (AMD EPYC).", "Together these used 16 vCPU-minutes."]}}